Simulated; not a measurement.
{"formula": "KLiB2Br8", "space_group": "R-3", "property": "band gap", "method": {"name": "HSE06, without phonons or spin–orbit coupling, but for the values that name the coupling", "program": "dft"}, "notes": ["HSE06's band edges were sought on its k-mesh, at points where the ground state's bands lie at or near their edges, and where its own levels pointed to a narrower gap. So a place that symmetry doesn't fix is usually taken from those bands, and is only rough.", "The change that spin–orbit coupling makes to the gap is from HSE06 made self-consistent with it.", "Coordinates of k are in the reciprocal axes of the conventional cell."], "values": {"band_gap_eV": 5.95, "gap_type": "indirect, but nearly direct", "valence_top_at": "near k = (0.19, 0.39, 0.79)", "conduction_bottom_at": "near k = (0.62, −0.31, 1.29)", "least_direct_gap_eV": 5.97, "least_direct_gap_at": "near k = (0.61, −0.33, 1.31)", "band_gap_with_spin_orbit_eV": 5.82, "gap_type_with_spin_orbit": "indirect", "valence_top_with_spin_orbit_at": "Γ", "conduction_bottom_with_spin_orbit_at": "near k = (0.62, −0.31, 1.19)", "least_direct_gap_with_spin_orbit_eV": 5.91}, "structure": {"cell": {"a": 6.285, "c": 27.306}, "sites": [["K", "3a", 0, 0, 0], ["Li", "3b", 0, 0, 0.5], ["B", "6c", 0, 0, 0.2509], ["Br", "6c", 0, 0, 0.3246], ["Br", "18f", 0.0089, 0.3107, 0.7727]], "relaxed_in": "r²SCAN+rVV10", "starting_structure": "a calculated one from the Alexandria database"}, "ground_state": {"method": "r²SCAN+rVV10", "program": "dft", "energy_above_hull_meV_per_atom": 17, "band_gap_eV": 5.11, "magnetic_order": "none"}, "notes_on_the_results": {"notes": ["At their nearest, the two edges' k-points lie 0.13 Å⁻¹ apart."], "on_the_method": {"known_error": "In our tests on ten ionic halides to which it gave 4 to 6 eV, HSE06 was 1.1 to 2.6 eV narrower than the measured band gap."}}, "run_times": {"this_property": ["HSE06 single point with band energies (12 atoms, 25 k-points, bands at 7 k-points): 19 s on 16 vCPUs (Intel Xeon).", "r²SCAN+SOC single point with band energies (12 atoms, 25 k-points, with a search for the band edges over many further k-points): 11 s on 16 vCPUs (Intel Xeon).", "HSE06+SOC single point with band energies (12 atoms, 25 k-points, bands at 4 k-points): 2.4 min on 16 vCPUs (Intel Xeon).", "r²SCAN single point, 2 runs (12 atoms): 10 s (32 k-points) and 20 s (196 k-points) on 4 vCPUs (Intel Xeon).", "r²SCAN single point with band energies, 3 runs (12 atoms, 32 k-points): from 11 s (bands at 39 k-points) to 18 s (bands at 52 k-points) on 4 vCPUs (Intel Xeon), summing to 41 s.", "Together these used 50 vCPU-minutes."]}}